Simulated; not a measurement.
{"property": "adsorption energy", "adsorbate": "SiHMe3", "adsorbate_name": "trimethylsilane", "adsorbate_formula": "C3H10Si", "surface": "bare C54-TiSi₂(001)", "series": ["Adsorption of trimethylsilyl compounds, Me3SiX, on bare C54-TiSi₂(001), changing the group X", "Adsorption of the methylsilanes on bare C54-TiSi₂(001), changing the number of methyl groups", "Adsorption of SiHMe3 on bare silicides and aluminides, changing the compound"], "definition": "The energy of the slab with one adsorbate, less those of the relaxed clean slab and the free adsorbate, so that a negative one means binding. It has no zero-point, thermal or spin–orbit term.", "method": "Plane-wave PAW DFT, with a dipole correction and Gaussian smearing of 0.2 eV, extrapolated to none. r²SCAN+rVV10 relaxed the slabs at a cutoff of 570 eV with a shifted 2×2 mesh, and their energies are single points with a Γ-centred 3×3 mesh. rev-vdW-DF2, vdW-DF2 and optB88-vdW each relaxed the lowest structure and its references again, with no search of its own (so a looser form may be lower in it) and with the slab scaled to its own lattice, at 510 eV (570 for vdW-DF2 and optB88-vdW). The free adsorbate is in a box, at Γ with 0.01 eV of smearing, relaxed from a conformer that the learned potential OrbMol chose. The DFT code's cutoffs are the middle of a smooth edge, and its single points have its search for lower electronic states. The slab's runs have no spin.", "slab": "The slab was cut from the bulk crystal, with 4 atomic layers. The lowest 2 are held at the bulk's places. Its cell has 32 Ti and 64 Si, and one adsorbate on one side, which is 0.64 per nm².", "search": "The learned potential PET-MAD with D3 and another learned potential proposed poses from 240 starts and 48 further moves. DFT took a few steps in 13 trials, and went on to relax 6. The search was for the whole molecule, and didn't look for its reactions, whose products may lie much lower. Starts were put in contact, so a barrier may lie between the gas and a structure here.", "known_errors": "This sort of face wasn't checked against measurements. On others r²SCAN+rVV10 mostly bound small adsorbates too strongly, with mean errors of 23% for atoms, radicals and CO on bare metals, 31% for other molecules there and 41% on bare conducting compounds. Against the RPA on its own structures, on Cu, Ru, Mo and TiN, r²SCAN+rVV10 bound molecules more strongly by 0.42 eV on average (44%, in 38 cases), and atoms and radicals by 0.45 eV (12%, in 17). rev-vdW-DF2 did so by 21% and 13%. In 70 random cases, two searches that were at least as thorough as this one differed by over 0.05 eV in five (by up to 1.2 eV, or about 50%), and in a sixth only one of them found a minimum with the molecule whole. So a lower structure is missed in a few per cent or more. In 25 cases, 1.3 to 2 times the area moved the energy by 0.02 eV on average (1%), and 0.19 at most. On ten metallic faces two more held layers moved CO's and O's energies by 0.06 eV on average (2%), and by 0.13 at most.", "notes": ["This four-layer slab takes a slight (2×1) distortion, which is calculated and not a measured one.", "The energies here count from a higher, metastable form."], "adsorption_energy_eV": {"r²SCAN+rVV10": -0.89, "rev-vdW-DF2": -0.87, "vdW-DF2": null, "optB88-vdW": -0.95}, "why_null": {"vdW-DF2": "The slab doesn't keep its form in that functional, where atoms of the clean one moved by up to 1.0 Å."}, "agreement": "The 3 functionals agree on the sign. They span 0.08 eV, or 9% of r²SCAN+rVV10's value.", "lower_product_from_another_start": {"about": "So in r²SCAN+rVV10 the whole adsorbate is at best metastable. The barrier to this wasn't calculated and may be high, and other products may lie lower.", "binding": "It is split into C3H9Si (bonded to the surface's Si and Ti) and H (bonded to the surface's Si and Ti). Within the adsorbate 1 Si–H bond opened.", "energy_from_the_same_zero_eV": {"r²SCAN+rVV10": -0.99, "rev-vdW-DF2": -0.95, "vdW-DF2": null, "optB88-vdW": -0.97}, "why_null": {"vdW-DF2": "The slab doesn't keep its form in that functional, where atoms of the clean one moved by up to 1.0 Å."}}, "log10_of_the_desorption_rate_per_s": {"about": "Only an estimate, which takes the binding energy for the barrier. Its prefactor of 1e16 per second is assumed, and could be off by two or three powers of ten. Each 0.1 eV of error in the energy is about another, and r²SCAN+rVV10 mostly binds too strongly, so the true rate is probably higher, and may lie outside the range. A reaction may come first.", "150 °C": {"r²SCAN+rVV10": 5, "range_over_the_functionals": [5, 6]}, "300 °C": {"r²SCAN+rVV10": 8, "range_over_the_functionals": [8, 8]}}, "in_r²SCAN+rVV10": {"geometry": {"about": "A bond here is a distance within 0.4 Å of the sum of two covalent radii, or 0.3 Å with H.", "binding": "1 of its H is bonded to 1 Ti of the surface.", "bonds_to_the_surface": {"adsorbate H (which had bonds to 1 Si) to surface Ti": {"ang": [1.93], "bond_index_ICOBI": [0.14]}}, "height_of_its_lowest_Si_over_the_outermost_Si_and_Ti_ang": 3.4, "its_most_changed_bonds_free_and_adsorbed_ang": {"Si–H": [[1.492, 1.51]], "Si–C": [[1.87, 1.859], [1.87, 1.86], [1.87, 1.863]]}, "largest_move_in_the_slab_but_for_H_ang": {"Ti": 0.04}, "shortest_distance_to_its_periodic_images_ang": 7.8}, "parts_of_the_energy_eV": {"straining_the_slab": 0.01, "straining_the_adsorbate": 0.05, "joining_the_two_in_those_shapes": -0.95}, "rVV10's_term_within_the_whole_eV": -0.32, "bader_charges_e": {"net_on_the_adsorbate's_atoms": -0.02, "at_its_closest_bonds_before_and_after": {"adsorbate H (which had bonds to 1 Si)": [-0.72, -0.75], "surface Ti": [1.23, 1.27]}}, "dipole_of_the_free_adsorbate_debye": 0.62, "work_function_clean_and_covered_eV": [3.84, 3.39], "d_band_centre_of_the_clean_site_from_the_fermi_level_eV": {"Ti": 0.96}, "other_relaxed_structures": [{"binding": "Its H is near enough to the surface's Ti for a long or partial bond.", "closest_bonds": ["adsorbate H (which had bonds to 1 C) to surface Ti, 2.36 Å"], "energy_from_the_same_zero_eV": -0.66}], "structure": {"about": "In Å, from the slab's nearest atom, with z along the outward normal.", "cell_ang": [[12.547, 0.0, 0.0], [-1.763, 12.492, 0.0], [0.0, 0.0, 27.0]], "adsorbate": ["Si 0.00 -0.02 3.39", "H -0.30 -0.02 1.91", "C -1.65 -0.50 4.11", "H -2.42 0.22 3.82", "H -1.61 -0.52 5.20", "H -1.95 -1.48 3.76", "C 0.52 1.70 3.84", "H -0.22 2.44 3.51", "H 1.48 1.96 3.39", "H 0.62 1.80 4.93", "C 1.32 -1.29 3.73", "H 2.26 -1.01 3.26", "H 1.48 -1.38 4.81", "H 1.02 -2.27 3.35"], "nearest_atoms_of_the_slab": ["Ti 0.00 0.00 0.00", "Si -2.70 0.71 -0.05", "Si 2.75 -0.45 0.03", "Si 0.88 -2.45 -0.04", "Si -0.85 2.68 0.04", "Si -1.64 -2.37 -0.04", "Si 1.91 1.93 0.03", "Ti 3.56 -3.12 -0.03", "Si -0.41 1.31 -2.13", "Ti 1.07 4.59 -0.04"]}}, "as_the_other_functionals_relaxed_it": {"rev-vdW-DF2": {"lattice_longer_by_percent": 0.6, "bond_from_its_H_to_Ti_ang": 1.93}, "optB88-vdW": {"lattice_longer_by_percent": 1.0, "bond_from_its_H_to_Ti_ang": 1.94}}, "orbital_levels_from_the_vacuum_eV": {"about": "An empty level within 1.2 eV of the vacuum is left out.", "r²SCAN+rVV10": {"free_adsorbate": {"highest_filled": -7.49}}}, "runs_below": "They are those on the slab with its adsorbate, and any that ran out of memory. The references' had like inputs, and are left out with their warnings. The first steps were stopped after six on purpose, which the DFT code can call a failure.", "run_times": ["relaxations with a learned potential, and not DFT (110 atoms): 18 s on one shared H100.", "search for poses with the learned potential PET-MAD-S 1.6.0 and D3 (110 atoms): 1,229 s on 16 vCPUs (AMD EPYC).", "r²SCAN+rVV10 first steps from several poses in the DFT code, 4 runs (110 atoms): 709 to 3,104 s each on 8 vCPUs (AMD EPYC, Intel Xeon).", "r²SCAN+rVV10 relaxation, 6 runs (110 atoms): 119 to 1,265 s each on 8 vCPUs (AMD EPYC, Intel Xeon).", "r²SCAN+rVV10 single point, 3 runs (110 atoms): 230 to 1,055 s each on 16 vCPUs (AMD EPYC, Intel Xeon).", "rev-vdW-DF2 relaxation, 2 runs (110 atoms): 258 to 958 s each on 8 vCPUs (AMD EPYC, Intel Xeon).", "rev-vdW-DF2 single point, 2 runs (110 atoms): 62 to 197 s each on 16 vCPUs (AMD EPYC, Intel Xeon).", "vdW-DF2 relaxation, 2 runs (110 atoms): 960 to 1,442 s each on 8 vCPUs (AMD EPYC, Intel Xeon).", "vdW-DF2 single point, 2 runs (110 atoms): 78 to 97 s each on 16 vCPUs (AMD EPYC).", "optB88-vdW relaxation, 2 runs (110 atoms): 748 to 968 s each on 8 vCPUs (AMD EPYC, Intel Xeon).", "optB88-vdW single point, 2 runs (110 atoms): 92 to 201 s each on 16 vCPUs (Intel Xeon)."]}